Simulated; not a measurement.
{"property": "core-level binding energies and their shifts (XPS)", "surface": "bare RuAl(110)", "species": "O3 (ozone), after a reaction on the surface. It is split into 3 × O (bonded to the surface's Al and Ru). Within the adsorbate 2 O–O bonds opened.", "structure_from": "r²SCAN+rVV10 in our DFT code relaxed it, after a search with a learned potential. That search was for the whole adsorbate and met this product on the way, so other products may lie lower, and the barrier to it wasn't calculated. In that functional it lies at -11.71 eV from the clean slab and the free adsorbate.", "series": ["Core levels of the products of the adsorption of oxidants on bare RuAl(110), changing the oxidant", "Core levels of the products of the adsorption of O3 on bare silicides and aluminides, changing the compound"], "slab": "The slab was cut from the bulk crystal, with 4 atomic layers. The lowest 2 are held at the bulk's places. Here its cell has 32 Ru, 32 Al and 3 O in all, on 1.00 nm², which makes 1.00 of the added species per nm².", "definition": "A binding energy is the energy that takes one electron out of that atom's core shell, with the other electrons relaxed and the nuclei held, as in the main line of an X-ray photoelectron spectrum (XPS). It counts from the Fermi level. For a shift from a gas, the clean face's work function is added. A shift is this line less the other, so that a positive one is a higher binding energy. Its initial-state part is the change in the depth of the shell's Kohn–Sham level without a hole, and its final-state part is the rest, which is negative where the hole is better screened. Satellites, multiplets and vibrations are left out.", "method": "Plane-wave PAW DFT in VASP 6.6.1, in r²SCAN, RPBE and PBEsol, all on that one structure, with a cutoff of 450 eV, real-space projectors, Gaussian smearing of 0.15 eV, a Γ-centred 3×3 mesh, and the Coulomb kernel cut off across the vacuum. The PAW files are Ru, Al_GW and O. Each energy is the difference of two self-consistent total energies, with and without the hole (ΔSCF). The hole is spherical and has no spin, and the rest of the core is frozen. The runs have no spin. The electron goes to the Fermi level. Our own classical correction, for a charge and its mirror image with the calculated dipole, takes out the repulsion of the hole's periodic images. Charges are Bader's, from critic2, and count the hole's own. They're only a rough guide to a shift, since a hole makes its atom's basin swell, and the border between two atoms of one element moves easily. So a species' gain of Bader electrons overstates what the hole draws from the slab, most of all where its atom is bonded to the surface. A bond here is a distance within about 0.4 Å of the sum of two covalent radii.", "scale": "The calculation gives only differences, so each functional is made to match one measured line of each element, which no shift depends on: O 1s at 539.9 eV in H2O gas (as given by Ozaki et al., 2016); Ru 3d5/2 at 280 eV from the Fermi level in ruthenium (as given by the X-Ray Data Booklet); Al 2p3/2 at 72.7 eV from the Fermi level in aluminium (as given by Preobrajenski et al., 2021).", "known_errors": "Our lab check was on faces of metals, clean and with atoms or small molecules. r²SCAN missed 19 measured shifts of the substrate's own top atoms by 0.07 eV on average, or 20% of their mean size (RPBE by 0.06 eV and PBEsol by 0.06 eV), and by 0.1 at most, and had the right sign in 15 of the 15 of 0.2 eV or more. It missed 34 binding energies by 0.20 eV on average, or 0.05% (RPBE by 0.26 eV and PBEsol by 0.27 eV), and by 0.7 at most. In a change of those from one species or surface to another it missed by 0.29 eV, or 23% of the changes' mean size. That met our own marks. It had no case like this one, with such a species on this sort of substrate, so these values' errors may be larger. The scale of Ru and Al is set in a metallic crystal, and carries over to other materials less well. On such scales r²SCAN's binding energies of gases were off from measurements by -0.1 to +0.1 eV for Sn, -1.2 to -0.3 eV for Ti, -1.1 to -0.3 eV for Cr, +0.3 to +0.4 eV for Fe and +0.2 to +0.9 eV for Co (at most 0.3%), and no other element was tested. A distance between such a line and another element's has that error too, and shifts between like compounds should be surer. On the molecules by which we chose the PAW files, r²SCAN's shifts differed on average from those of all-electron PySCF, whose whole core relaxes, by 0.03 eV for O (2%; 8 molecules; 0.05 eV in the final-state part alone), 0.34 eV for Ru (5%; 3 molecules; 0.07 eV in the final-state part alone) and 0.15 eV for Al (6%; 6 molecules; 0.09 eV in the final-state part alone). In tests on Al, Cu or Ru, a line moved by 0.02 eV on average and 0.07 at most with the holes twice as far apart, at the same coverage (6 holes, in PBEsol); by 0.01 eV on average and 0.02 at most with a finer k-mesh (6 holes, in PBEsol); by 0.04 eV on average and 0.14 at most with a cutoff of 600 eV and exact projectors (6 holes, in r²SCAN). At the top of a tall species the holes' distance moved one by 0.11 eV. No thicker slab of a metal was tested. No shift of a surface species from a free molecule was checked against measurements, and such a one also has the error of the face's vacuum level. The lines are for this coverage, and include the field of the species in the other cells. In three PBEsol tests outside metals, a quarter of the coverage moved a line by 0.14 to 0.37 eV, or 14 to 27% of the species' change to the vacuum level. A line also depends on its structure: bonds 0.02 Å shorter moved one molecule's Hf 4f by 0.22 eV.", "substrate": {"about": "Its own lines are of a hole in a supercell of 128 atoms of the bulk crystal, at the slab's calculated lattice. The scales' crystals have lattices of their own, so even a pure metal's line can differ a little from the one that sets its scale.", "binding_energy_eV": {"Ru 3d5/2": {"r²SCAN": 278.67, "RPBE": 278.71, "PBEsol": 278.68}, "Al 2p3/2": {"r²SCAN": 71.62, "RPBE": 71.71, "PBEsol": 71.67}}, "clean_face's_work_function_eV": {"r²SCAN": 4.75, "RPBE": 4.58, "PBEsol": 4.8}, "work_function_with_the_species_in_r²SCAN_eV": 5.12}, "lines": [{"line": "O 1s", "atom": "O1", "which_is": "O, bonded to Al and 2 Ru of the surface", "atoms_like_it_with_itself": 3, "bond_lengths_ang": {"surface Al": [1.78], "surface Ru": [2.01, 2.04]}, "height_over_the_clean_face's_outermost_heavy_atom_ang": 1.1, "binding_energy_eV": {"r²SCAN": 529.68, "RPBE": 529.78, "PBEsol": 530.0}, "shifts": [{"from": "free O3's O bonded to O", "eV": {"r²SCAN": -7.33, "RPBE": -7.22, "PBEsol": -6.98}, "initial-state_part_in_r²SCAN_eV": -2.6, "final-state_part_in_r²SCAN_eV": -4.73}], "in_r²SCAN": {"bader_charge_without_and_with_the_hole_e": [-1.16, -0.8], "species'_gain_of_bader_electrons_with_the_hole": 0.65, "range_of_the_like_atoms'_initial-state_shifts_from_this_one_eV": [-0.11, 0.09], "correction_for_the_hole's_images_already_included_eV": 0.0}}, {"line": "Ru 3d5/2", "atom": "Ru2", "which_is": "surface Ru bonded to 6 Al and 4 Ru, and to 2 O of the species", "atoms_like_it_with_itself": 1, "bond_lengths_ang": {"Al": [2.53, 2.54, 2.64, 2.65, 2.81, 2.87], "Ru": [2.88, 2.88, 2.99, 3.03], "species O": [2.04, 2.05]}, "height_over_the_clean_face's_outermost_heavy_atom_ang": 0.1, "binding_energy_eV": {"r²SCAN": 279.49, "RPBE": 279.47, "PBEsol": 279.45}, "shifts": [{"from": "the substrate's own line", "eV": {"r²SCAN": 0.82, "RPBE": 0.77, "PBEsol": 0.77}, "initial-state_part_in_r²SCAN_eV": 0.96, "final-state_part_in_r²SCAN_eV": -0.14}], "in_r²SCAN": {"bader_charge_without_and_with_the_hole_e": [-0.73, -0.76], "correction_for_the_hole's_images_already_included_eV": 0.0}}, {"line": "Al 2p3/2", "atom": "Al3", "which_is": "surface Al bonded to 6 Ru and 2 Al, and to O of the species", "atoms_like_it_with_itself": 3, "bond_lengths_ang": {"Ru": [2.46, 2.51, 2.58, 2.61, 2.77, 2.87], "Al": [2.81, 2.94], "species O": [1.78]}, "height_over_the_clean_face's_outermost_heavy_atom_ang": 0.0, "binding_energy_eV": {"r²SCAN": 71.91, "RPBE": 72.0, "PBEsol": 71.98}, "shifts": [{"from": "the substrate's own line", "eV": {"r²SCAN": 0.3, "RPBE": 0.3, "PBEsol": 0.31}, "initial-state_part_in_r²SCAN_eV": 0.27, "final-state_part_in_r²SCAN_eV": 0.03}], "in_r²SCAN": {"bader_charge_without_and_with_the_hole_e": [2.01, 0.96], "range_of_the_like_atoms'_initial-state_shifts_from_this_one_eV": [-0.03, 0.05], "correction_for_the_hole's_images_already_included_eV": 0.0}}, {"line": "Ru 3d5/2", "atom": "Ru4", "which_is": "surface Ru bonded to 6 Al and 4 Ru, and to O of the species", "atoms_like_it_with_itself": 4, "bond_lengths_ang": {"Al": [2.5, 2.51, 2.53, 2.59, 2.65, 2.82], "Ru": [2.89, 2.97, 3.01, 3.01], "species O": [2.02]}, "height_over_the_clean_face's_outermost_heavy_atom_ang": 0.0, "binding_energy_eV": {"r²SCAN": 279.01, "RPBE": 279.02, "PBEsol": 279.0}, "shifts": [{"from": "the substrate's own line", "eV": {"r²SCAN": 0.35, "RPBE": 0.31, "PBEsol": 0.31}, "initial-state_part_in_r²SCAN_eV": 0.45, "final-state_part_in_r²SCAN_eV": -0.1}], "in_r²SCAN": {"bader_charge_without_and_with_the_hole_e": [-1.32, -1.24], "range_of_the_like_atoms'_initial-state_shifts_from_this_one_eV": [-0.01, 0.11], "correction_for_the_hole's_images_already_included_eV": 0.0}}], "agreement_of_the_functionals": {"shifts_whose_sign_they_agree_on": 4, "shifts_whose_sign_they_disagree_on": 0, "their_mean_span": "0.11 eV, or 5% of the shifts' mean size"}, "clean_face's_top_atoms'_binding_energies_in_r²SCAN_eV": ["Ru bonded to 6 Al and 4 Ru, 0.0 Å deep: 278.53", "Al bonded to 6 Ru and 4 Al, 0.0 Å deep: 71.71", "Al bonded to 8 Ru and 6 Al, 2.1 Å deep: 71.68", "Ru bonded to 8 Al and 6 Ru, 2.1 Å deep: 278.81"], "structure": {"about": "In Å, with z along the outward normal. The atoms with lines are numbered, and the rest of the species and the slab's nearest atoms follow.", "cell_ang": [[11.907, 0.0, 0.0], [-5.954, 8.42, 0.0], [0.0, 0.0, 18.0]], "atoms": ["O1 0.00 0.00 0.00", "Ru2 -1.44 -1.02 -1.02", "Al3 0.03 1.44 -1.04", "Ru4 -4.49 3.31 -1.05", "O -5.90 2.32 0.00", "O -2.91 -0.02 0.01", "Al -2.90 1.38 -1.08", "Al -5.94 0.89 -1.06", "Ru 1.44 -0.94 -1.05", "Ru -7.37 3.23 -1.05", "Ru -4.32 -1.02 -1.06", "Ru 1.66 3.29 -1.10", "Ru -1.48 3.44 -1.10", "Al -5.93 5.36 -1.21", "Al -3.06 5.40 -1.06", "Al -2.87 -3.11 -1.16", "Ru -1.44 1.14 -3.14", "Al -5.91 3.24 -3.21", "Ru 1.52 1.14 -3.17", "Al -2.93 -0.96 -3.20", "Al 0.04 -0.96 -3.20", "Al -2.94 3.26 -3.20", "Al 0.05 3.26 -3.18", "Ru -4.42 5.36 -3.20", "Ru -1.44 -3.07 -3.20", "Ru -4.42 1.14 -3.14", "Al 3.04 1.07 -1.11"]}, "run_times": ["the ground state of a slab in VASP, in PBEsol and then RPBE and then r²SCAN (67 atoms): 839 s on 16 vCPUs (AMD EPYC).", "a core hole of a slab in VASP, in PBEsol and then RPBE and then r²SCAN, 4 runs (67 atoms): 602 to 924 s each on 16 vCPUs (AMD EPYC, Intel Xeon)."]}